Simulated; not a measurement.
{"formula": "La3Pd20Ge6", "space_group": "Fm-3m", "property": "optical response and colour of a metal", "method": {"name": "r²SCAN", "program": "dft", "known_error": "In our tests on 21 metals, its reflectance near 633 nm missed the measured one by 4 percentage points in the median, but by 19 to 28 in copper, TiN and AuAl₂, and in an earlier test by 38 in VN."}, "notes": ["The spectrum is that of independent particles, without local fields or spin–orbit coupling. The free electrons' damping isn't calculated, but taken as 0.1 eV. The transitions between bands are smeared by 0.1 eV, and their lifetimes, which would smooth peaks and dips, are left out.", "A reflectance is a flat surface's at normal incidence, and the colour is that of its mirror reflection in daylight. They and ε are means over polarisations. The film is free-standing and has that mean ε, and the sunlight is AM1.5G. The sphere is far smaller than the wavelength, and a value for a range is a mean over photon energy. The dip is the lowest clear local minimum from 390 to 750 nm, and its place is only rough.", "r²SCAN misplaces the f levels of La, so the transitions from or to them are unreliable.", "The lowest plasmon is taken as the first energy at which ε₁ rises through zero with an ε₂ under 2, or under 5 if that zero is sharp. The strongest peak of energy loss can lie far higher. Over 8 eV ε₁ often grazes zero, so the plasmon can be many eV wide, and another zero could have counted. Its energy hasn't been tested against measurement."], "structure": {"cell": {"a": 12.541}, "sites": [["La", "4a", 0, 0, 0], ["La", "8c", 0.25, 0.25, 0.25], ["Pd", "32f", 0.3841, 0.3841, 0.3841], ["Pd", "48h", 0, 0.1747, 0.1747], ["Ge", "24e", 0.2675, 0, 0]], "relaxed_in": "r²SCAN", "starting_structure": "a calculated one from the Alexandria database"}, "values": {"unscreened_plasma_energy_of_free_electrons_eV": 3.05, "lowest_plasmon_eV": 21.7, "interband_onset_eV": null, "reflectance_percent": {"450 nm": 46, "550 nm": 44, "633 nm": 51, "650 nm": 53}, "permittivity_at_633_nm": {"ε1": -2.2, "ε2": 14}, "dip_in_reflectance": {"wavelength_nm": 500, "reflectance_percent": 42}, "interband_ε2": {"0.5 eV": 75, "0.75 eV": 30, "1 eV": 29, "1.25 eV": 31, "1.5 eV": 23, "2 eV": 14, "3 eV": 13, "5 eV": 6.9}, "plasmonic_quality_−ε1/ε2_at_633_nm": 0.15, "colour_CIELAB": {"L*": 73, "a*": 6, "b*": 0, "C*": 6}, "sunlight_absorbed_by_an_opaque_piece_percent": 45, "daylight_through_a_10_nm_film_percent": 34, "absorption_of_a_small_sphere_in_water_um2_per_um3": {"400 to 700 nm": 18, "700 to 1350 nm": 5.9}, "mean_interband_ε2_from_800_to_2500_nm": 33}, "ground_state": {"method": "r²SCAN", "program": "dft", "energy_above_hull_meV_per_atom": 0, "magnetic_order": "none"}, "notes_on_the_results": {"notes": ["The mean ε₁ first rises through zero at 0.96 eV, but with an ε₂ of 30 that is too damped to count as a plasmon. The lowest zero that is sharp, or has little loss, is the plasmon at 21.70 eV.", "Up to 8 eV, the mean ε₂ of the transitions between bands has a local peak of 7.9 at 6.0 eV. It is already over 1 at 0.3 eV, the lowest energy that is looked at, so no onset is given. A clear window, in which it stays under 1 just above the plasmon, is looked for only where the plasmon lies under 5 eV.", "The absorption of a small sphere of it in water has no strong, clear peak between 0.5 and 5 eV, but rises to 62 μm² per μm³ by 5 eV. The sphere's plasmon needs ε₁ near −3.5 and a small ε₂."]}, "run_times": {"this_property": ["r²SCAN single point with independent-particle optics (29 atoms, 5×5×5 k-mesh, 520 bands, k·p interpolation between the k-points): 16 min on 4 vCPUs (Intel Xeon)."]}}